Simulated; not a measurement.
{"formula": "TiMn", "space_group": "Pm-3m", "property": "optical response and colour of a metal", "method": {"name": "r²SCAN", "program": "dft", "known_error": "In our tests on 21 metals, its reflectance near 633 nm missed the measured one by 4 percentage points in the median, but by 19 to 28 in copper, TiN and AuAl₂, and in an earlier test by 38 in VN."}, "notes": ["The spectrum is that of independent particles, without local fields or spin–orbit coupling. The free electrons' damping isn't calculated, but taken as 0.1 eV. The transitions between bands are smeared by 0.1 eV, and their lifetimes, which would smooth peaks and dips, are left out.", "A reflectance is a flat surface's at normal incidence, and the colour is that of its mirror reflection in daylight. They and ε are means over polarisations. The film is free-standing and has that mean ε, and the sunlight is AM1.5G. The sphere is far smaller than the wavelength, and a value for a range is a mean over photon energy. The dip is the lowest clear local minimum from 390 to 750 nm, and its place is only rough.", "These are the figures of the magnetic order that is given, and can change much with that order. The plasma energy and colour can be far off if the moments are false. Its magnetic order, with its orbitals, has less symmetry than the structure, and so adds to any difference between polarisations. Domains, or warmth, would average that part out.", "The lowest plasmon is taken as the first energy at which ε₁ rises through zero with an ε₂ under 2, or under 5 if that zero is sharp. The strongest peak of energy loss can lie far higher. Over 8 eV ε₁ often grazes zero, so the plasmon can be many eV wide, and another zero could have counted. Its energy hasn't been tested against measurement.", "The remaining notes are on the crystal's structure and ground state.", "r²SCAN can give a metal moments that are too large, or that the real one lacks, and can choose the wrong order."], "caution": "The crystal's structure or ground state is in some doubt; see the notes after the results.", "structure": {"cell": {"a": 3.029}, "sites": [["Ti", "1a", 0, 0, 0], ["Mn", "1b", 0.5, 0.5, 0.5]], "relaxed_in": "r²SCAN", "starting_structure": "a calculated one, made by putting other elements into a structure from the Materials Project or the Crystallography Open Database and relaxing it with the learned potential PET-OMat"}, "values": {"unscreened_plasma_energy_of_free_electrons_eV": 5.01, "polarisation_of_plasmon_and_onset": "in the direction in which the crystal conducts best", "lowest_plasmon_eV": 9.79, "interband_onset_eV": null, "reflectance_percent": {"450 nm": 47, "550 nm": 44, "633 nm": 44, "650 nm": 44}, "permittivity_at_633_nm": {"ε1": 4.3, "ε2": 14}, "dip_in_reflectance": {"wavelength_nm": 600, "reflectance_percent": 44}, "interband_ε2": {"0.5 eV": 74, "0.75 eV": 45, "1 eV": 27, "1.25 eV": 21, "1.5 eV": 16, "2 eV": 14, "3 eV": 20, "5 eV": 10}, "colour_CIELAB": {"L*": 73, "a*": 0, "b*": -3, "C*": 3}, "sunlight_absorbed_by_an_opaque_piece_percent": 44, "daylight_through_a_10_nm_film_percent": 28, "width_of_hyperbolic_range_eV": null, "absorption_of_a_small_sphere_in_water_um2_per_um3": {"400 to 700 nm": 11, "700 to 1350 nm": 7.1}, "mean_interband_ε2_from_800_to_2500_nm": 33}, "ground_state": {"method": "r²SCAN", "program": "dft", "energy_above_hull_meV_per_atom": 0, "magnetic_order": "ferrimagnetic", "kind_of_order_is_decided_in_this_method": false}, "notes_on_the_results": {"notes": ["The free electrons' plasma energy is 5.01 eV (5.2 along a, 5.2 along b and 4.6 along c). The plasmon is given for light polarised in the direction in which the crystal conducts best. That polarisation's ε₁ first rises through zero at 1.66 eV, but with an ε₂ of 15 that is too damped to count as a plasmon. The lowest zero that is sharp, or has little loss, is the plasmon at 9.79 eV.", "Up to 8 eV, the mean ε₂ of the transitions between bands has local peaks of 26 at 3.8 eV and 4.8 at 7.6 eV. For light polarised in the direction in which the crystal conducts best, the ε₂ of the transitions between bands is already over 1 at 0.3 eV, the lowest energy that is looked at, so no onset is given. A clear window, in which it stays under 1 just above the plasmon, is looked for only where the plasmon lies under 5 eV.", "The absorption of a small sphere of it in water has no strong, clear peak between 0.5 and 5 eV, but rises to 40 μm² per μm³ by 5 eV. The sphere's plasmon needs ε₁ near −3.5 and a small ε₂.", "From 1.67 eV to 1.72 eV, ε₁ is negative for one polarisation and positive for another. But to count as hyperbolic it has to be larger in size than ε₂ in both, and no such range is 0.05 eV wide. Within that stretch it comes nearest at 1.70 eV, where ε is −0.66 + 14i along c and 0.72 + 15i along b.", "The order of its spins splits polarisations that the structure makes alike, so its contrast between polarisations and any hyperbolic range may owe something to that order, and aren't given as values.", "The remaining notes are on the crystal's structure and ground state.", "The magnetic order is undecided, since the lowest states are too close to rank with confidence.", "In its magnetic order, a distortion strains the crystal by up to 0.3% and shifts atoms by up to 0.05 Å, which is averaged out in the structure that is given."]}, "run_times": {"this_property": ["r²SCAN single point with independent-particle optics (4 atoms, 3,872 k-points, 38 empty bands, spin-polarised): 44 min on 4 vCPUs (AMD EPYC)."]}}